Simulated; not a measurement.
{"formula": "Tl2Zn3Cl8", "space_group": "C2/m", "property": "electric field gradients and quadrupole couplings", "method": {"name": "r²SCAN+rVV10", "program": "dft", "known_error": "In our tests on 74 crystals, 83 quadrupole couplings of various elements lay typically 10% from the measured ones, and within 25% four times in five, though small ones can be far off."}, "notes": ["The gradients are for atoms at rest. Vzz is the tensor's principal value of largest size. A coupling is the size of eQVzz/h, for the isotope's tabulated quadrupole moment Q (Stone, IAEA, INDC(NDS)-0833, 2021). A site's number counts its element's sites in the structure's order.", "Spin–orbit coupling is left out, which can move the gradients at and beside Tl. In our tests it moved some heavy elements' by next to nothing, and Bi's in Bi₂Se₃ by over half.", "We haven't compared a gradient at Tl with measurement, so the known error doesn't cover it.", "The remaining notes are on the crystal's structure and ground state.", "Without spin–orbit coupling, the gap in r²SCAN+rVV10 of a halide of Tl or Pb is typically about 10% too narrow.", "With spin–orbit coupling a gap in r²SCAN+rVV10 is usually too narrow, so it needn't be nearer the real one than the gap without."], "structure": {"cell": {"a": 14.921, "b": 8.967, "c": 5.857, "beta": 113.73}, "sites": [["Tl", "4i", 0.2648, 0, 0.6169], ["Zn", "2a", 0, 0, 0], ["Zn", "4h", 0, 0.32, 0.5], ["Cl", "4i", 0.1311, 0, 0.9065], ["Cl", "4i", 0.3985, 0, 0.2261], ["Cl", "8j", 0.0894, 0.2144, 0.3202]], "relaxed_in": "r²SCAN+rVV10", "starting_structure": "a calculated one from the Alexandria database"}, "values": {"sites": {"Tl": {"Vzz_1e21_V_per_m2": -5.7, "asymmetry": 0.45}, "Zn1": {"Vzz_1e21_V_per_m2": -10.8, "asymmetry": 0.08, "isotope": "67Zn", "quadrupole_coupling_size_MHz": 31.7, "highest_NQR_line_MHz": 9.51}, "Zn2": {"Vzz_1e21_V_per_m2": -5.31, "asymmetry": 0.63, "isotope": "67Zn", "quadrupole_coupling_size_MHz": 15.7, "highest_NQR_line_MHz": 4.41}, "Cl1": {"Vzz_1e21_V_per_m2": 14.1, "asymmetry": 0.03, "Vzz_axis": "towards a neighbouring Zn", "isotope": "35Cl", "quadrupole_coupling_size_MHz": 27.9, "highest_NQR_line_MHz": 13.9}, "Cl2": {"Vzz_1e21_V_per_m2": -9.39, "asymmetry": 0.12, "Vzz_axis": "at 88° to its shortest bond (to Zn)", "isotope": "35Cl", "quadrupole_coupling_size_MHz": 18.5, "highest_NQR_line_MHz": 9.3}, "Cl3": {"Vzz_1e21_V_per_m2": 10.1, "asymmetry": 0.61, "Vzz_axis": "towards a neighbouring Zn", "isotope": "35Cl", "quadrupole_coupling_size_MHz": 20.0, "highest_NQR_line_MHz": 10.6}}}, "ground_state": {"method": "r²SCAN+rVV10", "program": "dft", "energy_above_hull_meV_per_atom": 55, "magnetic_order": "none"}, "notes_on_the_results": {"notes": ["By Löwdin's projections, Cl1's p orbital along the axis of Vzz holds 1.73 electrons, and the two across it 1.95 each on average; Cl2's p orbital along the axis of Vzz holds 1.94 electrons, and the two across it 1.84 each on average; Cl3's p orbital along the axis of Vzz holds 1.78 electrons, and the two across it 1.90 each on average. These counts move charge from anions to cations, so they compare only between sites with like neighbours, and to about 0.03 electron. In our tests such counts followed large changes of a gradient, but not always those of about 10%."]}, "run_times": {"this_property": ["r²SCAN+rVV10 single point with electric field gradients (13 atoms, 135 k-points): 19 s on 16 vCPUs (Intel Xeon).", "r²SCAN+rVV10 single point (13 atoms, 135 k-points): 16 s on 16 vCPUs (Intel Xeon).", "Together these used 9.3 vCPU-minutes."]}}